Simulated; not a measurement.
{"formula": "ZrTe2", "space_group": "P-3m1", "property": "relaxed structure and formation energy", "method": {"name": "r²SCAN+rVV10", "program": "dft", "known_error": "On layered crystals in our tests, it missed measured formation enthalpies by 0.08 eV per atom and volumes by 1.9% on average. Its competing phases and elements may have used any of our builds. Put on one zero, their energies agreed within 0.13 meV per atom in nine of ten, but about one magnetic run in fifty ended in another state."}, "notes": ["A learned potential took the relaxation's first steps, and DFT finished it. No distortion of lower symmetry was looked for, except any that an order of spins or orbitals brings, so the crystal may be unstable against one.", "The values with spin–orbit coupling rest on a further run, with no atom moved. All the others leave it out.", "The hull is built from a list of measured and predicted phases of these elements, in the same method. Most of those were relaxed by a learned potential and then loosely by DFT, which in a few left the potential's cell as it was.", "In our tests the cohesive energies of 22 transition metals missed by 0.4 eV per atom on average, and a compound carries its elements' errors in proportion.", "The states at the Fermi level are averaged over about 0.1 eV.", "The formation energy is relative to ω-Zr (lower in r²SCAN+rVV10 than its usual form) and trigonal Te.", "Our list of phases has no other structure of this formula, so none was compared."], "values": {"formation_energy_eV_per_atom": -1.057, "energy_above_hull_meV_per_atom": 0, "cohesive_energy_eV_per_atom": 4.72, "band_gap_eV": 0.0, "states_at_fermi_level_per_eV_per_atom": 0.2, "unenhanced_sommerfeld_coefficient_mJ_per_K2_per_mol_of_atoms": 0.47, "density_g_per_cm3": 6.2, "volume_Å3_per_atom": 30.91, "magnetic_order": "none", "formation_energy_with_spin_orbit_eV_per_atom": -1.053, "band_gap_with_spin_orbit_eV": 0.0, "states_at_fermi_level_with_spin_orbit_per_eV_per_atom": 0.26, "dimensions_of_bonding": 2, "is_polar": false, "nearest_neighbours_Å": {"Zr–Te": 2.9}, "neighbours": {"Zr": "6 Te at 2.90 Å [ZrTe₆ octahedron, angles 87 to 93°]", "Te": "3 Zr at 2.90 Å"}, "shortest_distances_of_other_pairs_Å": {"Zr–Zr": 3.99}, "lowest_mixture_of_other_formulas": [{"formula": "Zr5Te8", "space_group": "C2/m", "share_of_atoms": 0.619, "formation_energy_eV_per_atom": -1.08, "structure_is_by_analogy": true}, {"formula": "ZrTe3", "space_group": "P2_1/m", "share_of_atoms": 0.381, "formation_energy_eV_per_atom": -0.831, "structure_is_from": "the Materials Project"}], "energy_above_that_mixture_meV_per_atom": -72}, "measured": ["Measured: cohesive energy 4.58 eV per atom (heats of formation).", "Measured: density 6.38 g/cm³.", "Measured: formation enthalpy -294.1 kJ/mol (powder, 298.15 K, fluorine combustion calorimetry)."], "structure": {"cell": {"a": 3.991, "c": 6.723}, "sites": [["Zr", "1a", 0, 0, 0], ["Te", "2d", "1/3", "2/3", 0.2631]], "relaxed_in": "r²SCAN+rVV10", "before_relaxation": {"source": "a calculated one from the Materials Project", "space_group": "P-3m1", "cell": {"a": 4.012, "c": 6.978}, "sites": [["Zr", "1a", 0, 0, 0], ["Te", "2d", "1/3", "2/3", 0.2532]]}}, "notes_on_the_results": {"notes": ["Through its 6 Te, Zr shares edges with 6 Zr.", "The strongest bonds, judged by their lengths, form layers, and the shortest contact between those is Te–Te at 3.93 Å.", "The relaxed crystal is itself among the listed phases, one from the Materials Project, and the Materials Project or the COD lists a sample in its space group.", "No lower state came from starting with parallel spins.", "It has no gap, as the valence and conduction bands overlap, by at least 0.41 eV.", "With spin–orbit coupling it has no gap, as the valence and conduction bands overlap by at least 0.74 eV. Without it there is none, as they overlap by at least 0.41 eV. The two overlaps come from different k-points, so a change in them needn't all be the coupling's."]}, "run_times": {"relaxation_and_ground_state": ["r²SCAN+rVV10 single point, 4 runs (3 atoms): from 5 s (144 k-points, spin-polarised) to 8 s (450 k-points, spin-polarised, light settings) on 4 vCPUs, summing to 23 s.", "r²SCAN+rVV10 relaxation (3 atoms, 450 k-points, 7 steps): 19 s on 4 vCPUs (Intel Xeon Platinum 8375C).", "r²SCAN+rVV10 relaxation (3 atoms, 2,890 k-points, 6 steps): 9 s on 16 vCPUs (AMD EPYC).", "r²SCAN+rVV10 single point with band energies, 3 runs (3 atoms, 576 k-points): from 6 s (bands at 21 k-points) to 11 s (bands at 943 k-points) on 4 vCPUs, summing to 27 s.", "r²SCAN+rVV10 single point with density of states (3 atoms, 1,944 k-points): 8 s on 4 vCPUs (AMD EPYC 9R45).", "r²SCAN+rVV10+SOC single point with density of states (3 atoms, 1,944 k-points): 8 s on 16 vCPUs (AMD EPYC).", "r²SCAN+rVV10+SOC single point with band energies (3 atoms, 1,944 k-points, bands at 9 k-points): 45 s on 4 vCPUs (Intel Xeon Platinum 8259CL).", "Together these used 13 vCPU-minutes."]}}